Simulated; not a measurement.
{"material": "amorphous Sb₂₅Ge₇Se₆₈", "nominal_atomic_percent": {"Ge": 7.0, "Sb": 25.0, "Se": 68.0}, "how_its_cells_were_made": "A learned potential (a NEP) cooled 6 melts of about 100 atoms (starting temperature 1200 K) at 0.7 K/ps, under 0.3 GPa, and another, PET-MAD, annealed them. VASP, in r²SCAN+rVV10 without spin, then relaxed each glass's atoms and volume at 0 K. The melts were cooled under a load, which was chosen to bring six trial glasses near their measured densities. So fast a quench leaves more disorder than a real glass has, and the composition may really crystallise or unmix.", "cells": 6, "density": {"method": "The volume that VASP's r²SCAN+rVV10 gave after the learned potential's quench.", "known_error": "It was about 4% under the measured density in 32 chalcogenide glasses and films.", "g_per_cm3": 4.87}, "thermal_conductivity": {"method": "Calculated by the harmonic theory of Allen and Feldman, in r²SCAN+rVV10 without spin, by our plane-wave PAW DFT code. That relaxed each cell's atoms again at its volume, to 0.003 eV/Å, and found its force constants by perturbation theory, at 300 eV and Γ. They were interpolated to 4×4×4 wavevectors, with the long-ranged forces of the Born charges. Those forces are left out in cells 1, 3, 4 and 6, where the filled and empty levels at that k-point, which may be a defect's, lie within 0.5 eV, and the levels there are smeared by 0.05 eV. A mode's diffusivity sums its couplings to the others by the heat flux, and we gave that sum's delta function a Gaussian's standard deviation of 0.33 to 0.36 meV, which is four spacings of the lower half of the modes. The modes have Bose–Einstein statistics, and the structure is frozen at every temperature. Anharmonicity, the long free paths of sound waves, any electrons' heat and a film's interfaces are left out.", "known_error": "It usually reads low, and it failed its check on changes. For about 35 chalcogenide glasses and films at room temperature, it gave a median of about 0.75 of the measured value, and 0.6 to 1.15 for eight in ten. Most bulk selenides read about 0.7, as did Ge₂Sb₂Te₅, the best-measured film, while one laboratory's films and two Te-rich glasses mostly read high. It followed the changes among bulk Ge–Ga–Se glasses, but among like tellurides it did worse than assuming none. Other temperatures are unchecked, and many such glasses soften or crystallise below 600 K.", "numerical_tests": "In tests on about ten chalcogenide cells, another k-point moved the value at 300 K by up to 4%, and the recommended 500 eV by about 1% at most. Leaving out the Born charges' forces lowered it by 2 to 6%. VASP's force constants, with our own sum, gave 7% more in one cell. Twice the atoms moved GeSe₂'s by −1 ± 3%.", "cautions": ["Some of these results are doubtful; see the notes after them."], "at_300_k_w_per_m_k": 0.149, "its_standard_error_over_the_cells": 0.003, "by_cell_at_300_k_w_per_m_k": {"1": 0.155, "2": 0.156, "3": 0.142, "4": 0.14, "5": 0.148, "6": 0.153}, "thermal_diffusivity_at_300_k_mm2_per_s": 0.114, "by_temperature_w_per_m_k": {"100 K": 0.136, "150 K": 0.144, "200 K": 0.147, "250 K": 0.148, "300 K": 0.149, "400 K": 0.15, "500 K": 0.15, "600 K": 0.15}, "notes_on_the_results": {"cautions": ["In cells 3 and 5, some interpolated modes away from Γ are imaginary, and are left out."]}}, "minimum_thermal_conductivity": {"method": "Cahill and Pohl's formula, for comparison, with the speeds of sound from Voigt's averages of VASP's r²SCAN+rVV10 elastic constants. For those a learned potential proposed how the ions follow a strain.", "known_error": "It reads high. For about 35 chalcogenides, the value at 300 K was a median 1.3 times the measured one, and 1.1 to 2.1 for eight in ten. Such cells' Young's moduli average about 14% under the measured ones, so the speeds are probably a little low.", "longitudinal_and_transverse_speeds_km_per_s": [2.22, 1.18], "at_300_k_w_per_m_k": 0.26, "at_high_temperature_w_per_m_k": 0.26}, "thermodynamics": {"method": "Our harmonic sums over the same r²SCAN+rVV10 modes of our DFT code, at constant volume.", "known_error": "They weren't checked against measurements. They leave out anharmonicity, expansion, the glass transition and the configurational entropy.", "heat_capacity_j_per_g_k": {"100 K": 0.207, "150 K": 0.24, "200 K": 0.255, "250 K": 0.263, "300 K": 0.268, "400 K": 0.273, "500 K": 0.275, "600 K": 0.277}, "vibrational_entropy_at_300_k_j_per_k_and_mole_of_atoms": 43.8, "zero_point_energy_mev_per_atom": 23.6}, "vibrations": {"method": "Our sums over the same harmonic r²SCAN+rVV10 modes and Allen–Feldman diffusivities of our DFT code, with the cells pooled. A participation ratio is 1 where all atoms share a mode's energy equally.", "known_error": "They weren't checked against measurements. In four cells of various glasses, VASP's wavenumbers agreed within about 5 cm⁻¹ (root mean square). So small a cell describes the lowest band poorly, and overstates a localised mode's participation ratio.", "columns": ["per cent of the modes", "their mean diffusivity in mm²/s", "per cent of the conductivity at 300 K", "their mean participation ratio at Γ", "per cent of the infrared intensity at Γ, by the Born charges of cells 2 and 5"], "by_wavenumber_per_cm": {"0 to 20": [2.9, 0.458, 12.2, 0.37, 0.2], "20 to 40": [9.6, 0.281, 24.6, 0.49, 1.8], "40 to 60": [11.9, 0.197, 21.2, 0.47, 4.2], "60 to 80": [11.8, 0.143, 15.3, 0.46, 5.5], "80 to 100": [11.3, 0.103, 10.4, 0.4, 6.8], "100 to 120": [8.6, 0.07, 5.4, 0.31, 9.2], "120 to 140": [5.0, 0.039, 1.7, 0.18, 7.5], "140 to 160": [2.6, 0.026, 0.6, 0.08, 8.8], "160 to 180": [5.0, 0.042, 1.8, 0.13, 14.7], "180 to 200": [8.8, 0.045, 3.4, 0.22, 13.9], "200 to 220": [8.2, 0.035, 2.4, 0.19, 8.3], "220 to 240": [3.8, 0.014, 0.4, 0.07, 3.5], "240 to 260": [3.2, 0.006, 0.1, 0.06, 2.5], "260 to 280": [3.7, 0.006, 0.2, 0.05, 5.3], "280 to 300": [2.7, 0.007, 0.2, 0.05, 5.6], "300 to 320": [0.9, 0.004, 0.0, 0.03, 2.2]}}, "run_times": ["r²SCAN+rVV10 relaxation, perturbation theory and Allen–Feldman sums in our DFT code, 4 runs (97 to 103 atoms): 860 to 1,217 s each on 16 vCPUs (AMD EPYC).", "r²SCAN+rVV10 relaxation, perturbation theory with a field and Allen–Feldman sums in our DFT code, 2 runs (97 to 103 atoms): 1,124 to 1,298 s each on 16 vCPUs (AMD EPYC)."]}